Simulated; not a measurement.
{"series": "HCl* → Cl* + H* on δ-Ni₂Si(100)", "what_changes": "the layer that covers the face", "about": "These values are gathered from the members' own records, and the series may have further members that aren't given here. A pair of members is compared in the methods that have both. The methods disagree on it if two put it in opposite orders, each by more than any stated margin, and it's otherwise too close to tell if one is within that margin. Signs are counted likewise. A percentage is null where the mean size is within the margin. Agreement between methods doesn't show that they're right.", "quantities": [{"quantity": "the top above the free molecule, in eV", "methods_and_checks": ["Plane-wave PAW DFT. rev-vdW-DF2 made the structures and vibrations, from starts that learned potentials proposed, and r²SCAN+rVV10, optB88-vdW and RPBE are single points on those structures. optB88-vdW is close kin to rev-vdW-DF2, so their agreement shows little. RPBE has no dispersion, so it binds large fragments too weakly, to the slab and to each other. A star marks what is adsorbed. Energies are electronic, with no zero-point energy unless they say so. PET-MAD ran with D3 dispersion. A covered cell keeps its whole layer, and no barrier to getting through that is counted. Against 15 barriers of small molecules on Ru, Rh, Ir and NiAl, derived from measurements (three are those of functionals that match molecular beams, one of them RPBE), the mean absolute error was 0.41 eV (46% of the mean size) in rev-vdW-DF2, 0.50 (55%) in r²SCAN+rVV10, 0.35 (39%) in optB88-vdW and 0.16 (18%) in RPBE. On average rev-vdW-DF2 put the 7 from the gas 0.56 eV (77%) too low, the 5 splittings on the surface 0.29 eV (31%) too low and the 3 recombinations 0.28 eV (22%) too high. In rev-vdW-DF2, 29 differences between them of over 0.2 eV (0.87 on average) were 58% off, and 86% had the right sign. So rev-vdW-DF2 missed our pass mark (0.2 eV and 25%, with differences under 50% off and 85% right in sign). RPBE met it. Trends between faces are barely tested. No measured case had a halogen, a precursor or a large ligand, or was on Mo or a silicide. That check is of clean faces. Among spectators only two values were checked, water's binding among O on Ru and CO's barrier to burning among O on Rh (with 0.44 of a layer, against the measured 0.5), and the mean absolute error was 0.18 eV (20% of the mean size) in rev-vdW-DF2, 0.33 (37%) in r²SCAN+rVV10, 0.18 (21%) in optB88-vdW and 0.27 (30%) in RPBE. These are too few for a pass."], "members": [{"member": "none", "note": "The saddle's mode hardly changes the reacting Cl–H distance, so it's mainly another motion, such as a turn, a slide or an approach to the slab.", "rev-vdW-DF2": -0.43, "r²SCAN+rVV10": -0.54, "optB88-vdW": -0.42, "RPBE": -0.06}, {"member": "PF3*, 3 in the cell, or 2.9 a nm²", "note": "Its own record lists doubts.", "rev-vdW-DF2": -0.43, "r²SCAN+rVV10": -0.58, "optB88-vdW": -0.43, "RPBE": 0.18}, {"member": "SiCl*, 4 in the cell, or 3.8 a nm²", "note": "Its own record lists doubts.", "rev-vdW-DF2": -0.62, "r²SCAN+rVV10": -0.72, "optB88-vdW": -0.6, "RPBE": -0.03}, {"member": "Cl*, 6 in the cell, or 5.7 a nm²", "note": "Its own record lists doubts.", "rev-vdW-DF2": -0.4, "r²SCAN+rVV10": -0.57, "optB88-vdW": -0.37, "RPBE": 0.13}], "agreement": {"margin": 0.05, "all methods but RPBE": {"on_each_member's_sign": {"agree": 4, "disagree": 0}, "on_each_pair's_order": {"agree": 3, "disagree": 0, "too_close_to_tell": 3}}, "all methods": {"on_each_member's_sign": {"agree": 1, "disagree": 2, "too_close_to_tell": 1}, "on_each_pair's_order": {"agree": 2, "disagree": 0, "too_close_to_tell": 4}}, "r²SCAN+rVV10 against rev-vdW-DF2": {"on_each_member's_sign": {"agree": 4, "disagree": 0}, "on_each_pair's_order": {"agree": 3, "disagree": 0, "too_close_to_tell": 3}, "mean_difference": -0.132, "mean_absolute_difference_as_percent_of_the_mean_size": 28.2, "mean_absolute_difference_in_changes_between_members_as_percent_of_their_mean_size": 37.9}, "optB88-vdW against rev-vdW-DF2": {"on_each_member's_sign": {"agree": 4, "disagree": 0}, "on_each_pair's_order": {"agree": 3, "disagree": 0, "too_close_to_tell": 3}, "mean_difference": 0.015, "mean_absolute_difference_as_percent_of_the_mean_size": 3.2, "mean_absolute_difference_in_changes_between_members_as_percent_of_their_mean_size": 15.2}, "RPBE against rev-vdW-DF2": {"on_each_member's_sign": {"agree": 1, "disagree": 2, "too_close_to_tell": 1}, "on_each_pair's_order": {"agree": 2, "disagree": 0, "too_close_to_tell": 4}, "mean_difference": 0.525, "mean_absolute_difference_as_percent_of_the_mean_size": 111.7, "mean_absolute_difference_in_changes_between_members_as_percent_of_their_mean_size": 118.2}}}]}